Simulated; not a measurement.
{"formula": "Y2RhPt", "space_group": "P4/mmm", "property": "Bader charges", "method": {"name": "r²SCAN, with Bader's analysis of the density", "program": "our DFT code", "known_error": "In our tests on over 100 crystals, our DFT code's and VASP's mean charges of an element differed by 0.01 e in the median, and by about 0.3 e at most, in perchlorates, where our DFT code's match a calculation with all the electrons."}, "notes": ["A Bader charge is not an oxidation state: in a salt it's usually smaller, and in an alloy it also counts how the atoms share the space.", "Our own script averages the atoms' charges, and gives any maximum of the density on a bond between two like atoms of a non-metal or metalloid to those atoms.", "Electrons between the atoms, as in an electride, count as an atom's unless the density has a maximum there.", "The values leave out spin–orbit coupling."], "values": {"mean_charges_e": {"Y": 1.68, "Rh": -1.63, "Pt": -1.74}, "mean_basin_volumes_Å3": {"Y": 14.4, "Rh": 25.8, "Pt": 27.4}}, "structure": {"cell": {"a": 3.44, "c": 6.939}, "sites": [["Y", "2g", 0, 0, 0.2468], ["Rh", "1c", 0.5, 0.5, 0], ["Pt", "1d", 0.5, 0.5, 0.5]], "relaxed_in": "r²SCAN", "starting_structure": "a calculated one from the Alexandria database"}, "ground_state": {"method": "r²SCAN", "program": "our DFT code", "energy_above_hull_meV_per_atom": 37, "magnetic_order": "none"}, "notes_on_the_results": {"notes": ["The remaining notes are on the crystal's structure and ground state.", "Another structure of this formula, one from Alexandria in space group Amm2, lies 11 meV per atom below the crystal."]}, "run_times": {"this_property": ["Our DFT code, r²SCAN single point with Bader charges (4 atoms, 2,560 k-points): 21 s on 4 vCPUs (Intel Xeon)."]}}